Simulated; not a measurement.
{"formula": "CeAc2CoO6", "space_group": "P2_1/c", "property": "band gap", "method": {"name": "HSE06, without phonons or spin–orbit coupling, but for the values that name the coupling", "program": "dft", "known_error": "In our tests on 44 magnetic insulators of 3d metals, HSE06 missed the measured gap, mostly an edge of absorption, by 0.7 eV on average, and was usually too wide."}, "notes": ["Excitations within a partly filled d shell can absorb light far below this gap.", "That is with the moments along c, and is only an estimate, since a magnet's band edges may be other states in the two methods.", "Coordinates of k are in the reciprocal axes of the conventional cell.", "The remaining notes are on the crystal's structure and ground state.", "r²SCAN+U can choose the wrong magnetic order, or give one to a crystal that really has none."], "caution": "The crystal's structure or ground state is in some doubt; see the notes after the results.", "structure": {"cell": {"a": 5.912, "b": 6.034, "c": 10.245, "beta": 124.55}, "sites": [["Ce", "2a", 0, 0, 0], ["Co", "2d", 0.5, 0, 0.5], ["Ac", "4e", 0.2648, 0.0478, 0.7514], ["O", "4e", 0.1558, 0.0342, 0.2553], ["O", "4e", 0.2661, 0.7012, 0.0549], ["O", "4e", 0.3536, 0.2078, 0.0516]], "relaxed_in": "r²SCAN+U (U = 1 eV on Ce and 2.3 eV on Co)", "starting_structure": "a calculated one from the Alexandria database"}, "values": {"band_gap_eV": 3.28, "gap_type": "indirect", "valence_top_at": "zone-boundary point k = (0, 0.5, 0.5)", "conduction_bottom_at": "zone-boundary point k = (0.5, 0, 0)", "least_direct_gap_eV": 3.32, "least_direct_gap_at": "zone-boundary point k = (0, 0.5, 0.5)", "band_gap_with_spin_orbit_eV": 3.2, "sizes_of_the_largest_moments_within_atomic_spheres_μB": {"Co": 2.65}}, "ground_state": {"method": "r²SCAN+U", "program": "dft", "energy_above_hull_meV_per_atom": 62, "band_gap_eV": 1.98, "band_gap_with_spin_orbit_eV": 1.9, "magnetic_order": "antiferromagnetic", "kind_of_order_is_decided_in_this_method": false}, "notes_on_the_results": {"notes": ["The gap with spin–orbit coupling is HSE06's, less the 0.08 eV that the coupling takes from the gap in r²SCAN+U on this structure.", "The remaining notes are on the crystal's structure and ground state.", "The magnetic order is undecided, since the lowest states are too close to rank with confidence."]}, "run_times": {"this_property": ["HSE06 single point with band energies (20 atoms, 24 k-points, bands at 5 k-points, spin-polarised): 38 min on 32 vCPUs (Intel Xeon)."]}}